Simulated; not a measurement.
{"formula": "Rb2MnPdBr6", "space_group": "Fm-3m", "property": "orbital make-up of the electronic states", "method": {"name": "r²SCAN+U+rVV10 (U = 1.7 eV on Mn), with Löwdin's projections of the states", "program": "our DFT code", "known_error": "In our tests on eleven compounds of Cr to Ni, VASP's U, which acts on other orbitals than our DFT code's, gave the d states 1 to 9 points more of the valence edge, in one made the lowest empty state another band's, and moved the d states' centre up by up to 0.4 eV and the anion's p down by up to 0.6 in the five where those were compared, while another choice of orbitals often changes a share by 10 to 60% of itself."}, "notes": ["Our DFT code projects the states on free atoms' orbitals, made orthogonal by Löwdin's method, and our own script averages over energy, so counts and shares are approximate.", "A shell's centre is the mean energy of the middle 80% of its filled states, over all its element's atoms, and its marks are the means around their 10% and 90% points. Its count includes its share of the bonds, so a formally empty shell has one too.", "Energies are from the valence-band top, and states are counted down to −12 eV, or −17 for Rb 4p and Br 4p. A shell may have gaps between its marks, so its centre is a mean and needn't be a level. Weight in a distant band can pull a mark far out, and the centre too.", "The U lowers the filled states of the shell that it acts on and raises the empty ones, so these figures depend on its size.", "The shares of the highest filled and the lowest empty state are means over any states that are degenerate with them. Those within 0.3 eV can differ, since a flatter band nearby can outweigh that state.", "The rest of the states lies in shells that aren't named, such as most elements' outer s, or in no orbital, as between the atoms. Most metals' empty p shells aren't projected on, so their neighbours' counts and shares take in part of that weight.", "These states are calculated without spin–orbit coupling, which would split Br 4p and Rb 4p.", "The remaining notes are on the crystal's structure and ground state.", "r²SCAN+U+rVV10 can choose the wrong magnetic order, or give one to a crystal that really has none."], "caution": "The crystal's structure or ground state is in some doubt; see the notes after the results.", "structure": {"cell": {"a": 10.535}, "sites": [["Rb", "8c", 0.25, 0.25, 0.25], ["Mn", "4a", 0, 0, 0], ["Pd", "4b", 0.5, 0.5, 0.5], ["Br", "24e", 0.2492, 0, 0]], "relaxed_in": "r²SCAN+U+rVV10 (U = 1.7 eV on Mn)", "starting_structure": "a calculated one from the Alexandria database"}, "values": {"filled_shells": {"Rb 4p": {"electrons_per_atom": 6.0, "centre_eV": -9.78, "lower_mark_eV": -9.8, "upper_mark_eV": -9.8}, "Mn 3d": {"electrons_per_atom": 5.2, "centre_eV": -3.52, "lower_mark_eV": -4.4, "upper_mark_eV": -1.4}, "Pd 4d": {"electrons_per_atom": 8.8, "centre_eV": -2.17, "lower_mark_eV": -4.1, "upper_mark_eV": -0.6}, "Br 4p": {"electrons_per_atom": 5.6, "centre_eV": -2.04, "lower_mark_eV": -4.1, "upper_mark_eV": -0.7}}, "shares_within_0.3_eV_of_the_valence_band_top_percent": {"Br 4p": 58, "Pd 4d": 32, "Mn 3d": 6, "the rest": 4}, "shares_within_0.3_eV_of_the_conduction_band_bottom_percent": {"Pd 4d": 61, "Br 4p": 19, "Mn 3d": 1, "the rest": 19}, "shares_of_the_highest_filled_state_percent": {"Br 4p": 67, "Pd 4d": 30, "the rest": 3}, "shares_of_the_lowest_empty_state_percent": {"Pd 4d": 66, "Br 4p": 10, "Mn 3d": 1, "the rest": 23}, "other_spins_edge_below_the_valence_band_top_eV": 0.35, "other_spins_edge_above_the_conduction_band_bottom_eV": 3.21, "top_and_bottom_have_opposite_spins": true}, "ground_state": {"method": "r²SCAN+U+rVV10", "program": "our DFT code", "energy_above_hull_meV_per_atom": 46, "magnetic_order": "ferrimagnetic"}, "notes_on_the_results": {"notes": ["The highest energy at which Rb 4p holds most of the states is −9.75 eV, and the next band begins 4.35 eV above that.", "The remaining notes are on the crystal's structure and ground state.", "The electrons with a U may settle in several states, and this is the lowest that a search found in this cell.", "The crystal has moments on Pd, which has no U, and in our tests on such compounds so narrow a gap in r²SCAN+U+rVV10 was typically a seventh of HSE06's."]}, "run_times": {"this_property": ["Our DFT code, r²SCAN+U+rVV10 single point with density of states (10 atoms, 5×5×5 k-mesh, 9×9×9 k-mesh for the density of states, spin-polarised): 50 s on 16 vCPUs (Intel Xeon)."]}}